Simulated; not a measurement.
{"film": "PtSi", "face": "PtSi(011)", "precursor": "Pt(CH2CHCH2)2", "co_reactants": ["Si3H8"], "about": "A calculated cycle of thermal atomic layer deposition (ALD), in growth on one face of the film itself, so it says nothing of nucleation on another material. Its values are calculated, and use a measurement only where they say so. The precursor and the process may never have been tried, and volatility wasn't calculated. * marks an adsorbed species, (g) a gas and (s) a solid. Formulas show which atoms are joined, and no multiple bonds.", "caveat": "In rev-vdW-DF2's tests of this slab with Cl, CO and an adatom, a finer k-mesh than the energies' moved an energy of adsorption by up to 0.02 eV (1.4%), and more held layers by 0.11 eV (9.7%), where the percentages are of those energies' mean size.", "series": ["Thermal ALD on PtSi(011) with Si3H8, in which the metal's precursor changes", "Thermal ALD on PtSi(011) from Pt(CH2CHCH2)2, in which the co-reactant changes", "Thermal ALD from Pt(CH2CHCH2)2 and Si3H8, in which the film or its face changes"], "conditions": "Pt(CH2CHCH2)2 at 10 Pa for 2 s, then Si3H8 at 100 Pa for 10 s, each followed by 5 s in vacuum.", "method": {"slab": "The slab was cut from the crystal at rev-vdW-DF2's lattice (a = 5.657, b = 3.626, c = 5.967 Å), and is 8.2 Å thick, with its lowest 50% of atoms held and Si outermost. In rev-vdW-DF2 it had the lowest surface energy of 37 endings of 9 low-index faces that aren't polar, each in its smallest cell, at chemical potentials midway between those of the film's equilibria with its two neighbouring solids.", "dft": "Plane-wave PAW DFT in our DFT code. Each adsorbed fragment and each step was calculated alone on a slab about 11 to 14 Å wide. Learned potentials proposed poses and paths, and rev-vdW-DF2 gave the structures and the adsorbates' harmonic vibrations. r²SCAN+rVV10, optB88-vdW and RPBE are single points on those. optB88-vdW is close kin to rev-vdW-DF2, so their agreement shows little. RPBE has no dispersion, and can leave a molecule unbound on those structures, which acts as a false barrier to its landing, so its kinetics means little for bulky precursors.", "network": "The steps were listed by rule: the loss of each ligand, the scissions of small fragments, chosen transfers of H and of ligands, and the ways to volatile products. A step outside that list may be faster. A metal complex or silane that any of our cycles doses is taken only in the pose in which it lands, even where a step makes it on the face. Some have a form that is lower by 0.2 to about 2 eV, so such a step can be far too slow. A larger ligand breaks down only by the one or two routes that a rough search with the learned potential PET-MAD found easiest, and takes H in one order. That choice matters: for one Ru precursor, adding other cycles' carbon fragments cut the growth 7 to 600 times, and the precursor's own deposition thousands of times.", "rates": "Harmonic transition-state theory, on the adsorbates' own modes less a saddle's lowest, with those under 50 cm⁻¹ raised to that, and ideal gases with their full entropy. There's no tunnelling, and equivalent paths count once. Diffusion and a molecule's landing in its adsorbed state are assumed to have no barrier. An atom joins or leaves a solid, with no barrier, as a bare adatom. On a flat face a lone one usually lies well above the solid, so the last ligand may leave more easily at a real step or island. A metal atom can also do so with one of the face's O, as at a kink, and in a further run with one halogen. Either can give etching, which may or may not be real. Where DFT's layers of a compound film's own elements, or of Al or Zn, gather into islands, atoms also pass straight between those and the solids, which can speed etching as well as growth, though a step's values are a lone adatom's. Other atoms first have to leave theirs.", "simulation": "Our own mean-field rate equations, with 15 sites a nm² and nothing fitted to measurements, ran from the clean face for up to 100 cycles. Residues can go on building up for thousands, so even a growth that isn't marked as still changing may later fall, or stop. By-products never return, one with a metal, Si or B but no C or H leaves no faster than its vapour pressure in that functional allows (where it isn't also a reactant, and the calculated solids and 100 Pa of O2 can make it up; RPBE's is often many powers of ten above the others', and can give false etching), and the face keeps its structure. In a cycle, residues stay on top and block the face, and a solid that their chemical potentials favour is only noted. The precursor was also run by itself, on the steps that all its cycles on this face share, and once more with its metal's carbides, nitrides, oxides and phosphides free to grow and one atomic layer of the film within reach. Any carbon of its own can also become graphite, with no barrier, in a third such run, and in no other. In those three its own O, and its N except on a nitride, are crowded as its other fragments are. No other solid has a surface of its own, so the model can miss the growth of an oxide that ends a real window. The cycles ended sooner only where they repeated exactly, or were very slow to integrate. Any others are marked as still changing if their deposit varied by over 5% plus 0.005 atoms a nm² in the last 30, unless they swing. A swing's mean can depend on the time steps. The metal and each calculated compound of the film's two elements can grow, with no barrier to nucleation or to mixing, though a bare metal atom reaches a compound only through its pure solid, and one atomic layer of the earlier film can react in each cycle, or in the whole of a reactant's run by itself. Many windows rest on that depth. Pt2Si3 is left out, as it's unstable to PtSi and Si at 300 °C in all four functionals. Si or B that nothing takes up stays adsorbed, so its dose limits itself by assumption. Bare foreign adatoms that are under 1e-20 a site name no solid, unless the face also holds islands of them, or bare carbon chains.", "crowding": "A fragment's binding weakens as in DFT's layers of it, or of one with the same two or more atoms other than H, and steeply beyond the densest, which a small cell can make too sharp for a large ligand. Any other, and NH3, is raised by the layer's spreading pressure times its van der Waals footprint, and if it's volatile by at most its binding. Any attraction in DFT's layers is left out, unless single atoms gather into islands. A gas with a calculated vapour pressure counts as volatile above 1e-4 Pa, a sharp switch that can itself start or stop the growth. Only this cycle's own layers lend their curves, so another cycle on this face may crowd the same fragment differently. A molecule that may lie on top of the layer takes almost no room, so one that evaporates slowly can pile up past a layer. A metal complex's saddle is raised as its reactants are, and any other by the mean of its two sides. There are no hydrogen bonds between unlike species, so NH3 and H2O are hindered too much. In 5678 of our rev-vdW-DF2 calculations of a fragment or a saddle in a layer of another, made after this rule was chosen, the mean rise was 0.52 eV, and 0.80 eV by this rule, whose mean error was 0.50 eV (77% of the rises' mean size). 40% of those layers were of O, CO, Cl or F, and 75% on pure metals. A full layer can jam, since a step's products need their whole size in it, which can give a false lack of growth. Growth can be very sensitive to those sizes: making one residue 7% smaller cut one cycle's a hundredfold, and giving fragments that differ only in H their own sizes, in place of one, moved some onsets by over 200 K, in several functionals alike. The model also assumes that H crowds only H, that bare metal atoms crowd only each other, that a co-reactant's own O, N, halogen, Si, B, Al or Zn species crowd only each other (but for O beside a halide or oxide precursor), and that all the rest crowd each other. In DFT's layers those groups do crowd each other. The assumption stands in for a real layer's defects and for reactions on top of it, so the groups' amounts can add up to more than a real face holds. One further run has a single group. Where a layer was calculated in two cells, and its lone fragment binds more strongly in the wider one than in the narrower, that gain is left out, as is any smaller repulsion."}, "checks_against_measurements": ["This model missed our pass mark against published processes (70% of each outcome right, and temperatures within 50 K, better than guessing their median and 75% in order). So did an earlier version, whose cases guided its changes. It ran at its own doses, on flat faces, and is fitted to no case, but wasn't built blind to any. Growth counted, self-limited or not, at any temperature that the paper tried, unless one foreign solid stayed favoured. The figures are rev-vdW-DF2's. Its new cases are too few for a pass. Of 6 processes that grew the metal, it grew it in 3, but all of those are just old cases with one more dose. In 6 that grew an oxide or a nitride, it grew no metal, but nothing else either. For 7 precursors, its temperatures of decomposition were a mean 219 K from the published ones (42% of the absolute temperature; +162 K with its sign), or 120 K (23%; +40 K) if their carbon can become graphite, against 85 K for guessing their median. Many of the published ones are only upper bounds, and one is disputed. On the old cases, which are no test of the changes, it grew the metal in 19 of the 24 that did (RPBE in 4, and rev-vdW-DF2 in 2 if every adsorbate crowds every other), and wrongly in 3 of the 11 that didn't. It was off by 78 K (16%; +58 K) in 18 lowest reported temperatures of growth, against 47 K for guessing, and by 267 K (50%; +255 K) in 8 of decomposition, or 126 K (24%; +37 K) with graphite, against 86 K. Temperatures outside 50 to 650 °C count as those ends, and without graphite 9 of the 15 precursors didn't decompose below 650 °C. Most of the processes that grew the metal burn the ligands of Ru, Rh or Ir, and none confirms the model's growth from a chloride, or of a silicide or an aluminide.", "Against the tabulated enthalpies of 26 whole reactions of 12 precursors (halides, carbonyls and RuO₄), for each molecule of precursor, the mean absolute error was 1.57 eV (47% of the mean size) in rev-vdW-DF2, 1.59 (47%) in r²SCAN+rVV10, 1.94 (57%) in optB88-vdW and 1.76 (52%) in RPBE. Every one was too far uphill in every method, so the methods' spread doesn't show this error. VASP repeated three of them in all but RPBE, and was a further 0.05 to 0.36 eV uphill (2% to 13% of the error). In rev-vdW-DF2, 93 differences between them of over 0.3 eV (5.1 on average) were 15% off, and 95% had the right sign. So rev-vdW-DF2 missed our pass mark (0.5 eV and 15%). For 3 that burn two precursors' ligands, the mean absolute error was 5.53 eV (8.9% of the mean size) in rev-vdW-DF2, 4.46 (7.1%) in r²SCAN+rVV10, 5.67 (9.1%) in optB88-vdW and 4.88 (7.8%) in RPBE. So rev-vdW-DF2 missed our pass mark (the same).", "Against 15 barriers of small molecules on Ru, Rh, Ir and NiAl, derived from measurements (three are those of functionals that match molecular beams, one of them RPBE), the mean absolute error was 0.41 eV (46% of the mean size) in rev-vdW-DF2, 0.50 (55%) in r²SCAN+rVV10, 0.35 (39%) in optB88-vdW and 0.16 (18%) in RPBE. On average rev-vdW-DF2 put the 7 from the gas 0.56 eV (77%) too low, the 5 splittings on the surface 0.29 eV (31%) too low and the 3 recombinations 0.28 eV (22%) too high. In rev-vdW-DF2, 29 differences between them of over 0.2 eV (0.87 on average) were 58% off, and 86% had the right sign. So rev-vdW-DF2 missed our pass mark (0.2 eV and 25%, with differences under 50% off and 85% right in sign). RPBE met it. Trends between faces are barely tested. No measured case had a halogen, a precursor or a large ligand, or was on Mo or a silicide.", "Against 9 binding energies of H, O and small molecules on Ru, Rh and Ir, derived from measurements, the mean absolute error was 0.33 eV (29% of the mean size) in rev-vdW-DF2, 0.49 (43%) in r²SCAN+rVV10, 0.33 (29%) in optB88-vdW and 0.29 (25%) in RPBE. In rev-vdW-DF2, all of them were too strong. RPBE's error is mostly that of NH₃ and two alkanes, which it binds too weakly or not at all. In rev-vdW-DF2, 7 differences between them of over 0.2 eV (0.61 on average) were 25% off, and 100% had the right sign. So rev-vdW-DF2 missed our pass mark (0.2 eV and 25%, with differences under 50% off and 85% right in sign). Trends between faces are barely tested. No measured case had a halogen, a precursor or a large ligand, or was on Mo or a compound."], "this_network": {"fragments": 43, "steps": {"with a saddle": 60, "with no saddle on their lowest proposed path": 1, "with an estimated top": 1}, "layers": 11}, "how_steps_are_given": "Each functional's list is the reaction energy and the barrier (electronic, in eV), and log10 of the rate constant per second at 200, 300 and 400 °C. All are for the bare face, and count from reactants that lie apart, so crowding changes them. A rate is the constant times each reactant's coverage, and a landing's is for one site at its dose's pressure. The bonds and the prefactor are rev-vdW-DF2's, and the prefactor goes with the electronic barrier at 300 °C. The lists of fastest steps rank only scissions, chosen transfers and desorption, and not additions or most other reverse steps, which may be faster.", "cycle": {"simulation": "rev-vdW-DF2's at 125 °C", "outcome": "self-limited growth", "its last cycle's balance for each Pt atom, to two figures, without traces but with side reactions, which an endless supply of gas can make huge": "Pt(CH2CHCH2)2(g) + 0.36 Si3H8(g) → PtSi(s) + 0.079 SiH3CH2CHCH2(g) + 1.9 CH3CHCH2(g) + 0.36 H2(g)", "route": "One closed route along that cycle's net flows, for one unit of PtSi. Others run beside it, so its net reaction needn't be the balance.", "net": {"reaction": "Pt(CH2CHCH2)2(g) + 1/3 Si3H8(g) → PtSi(s) + 2 CH3CHCH2(g) + 1/3 H2(g)", "electronic energy, and free energy at 200, 300 and 400 °C with each gas at 1 bar, in eV": {"rev-vdW-DF2": [-3.49, -4.11, -4.27, -4.41], "r²SCAN+rVV10": [-3.65, -4.27, -4.42, -4.57], "optB88-vdW": [-3.39, -4.01, -4.16, -4.31], "RPBE": [-3.06, -3.69, -3.84, -3.99]}, "agreement": "The functionals agree on the sign at 300 °C, where they differ by up to 0.58 eV, or 14% of its mean size.", "by_other_methods": {"about": "Enthalpy at 298 K, partly from measurement. The gases and the solid's free atoms are in each method, in Gaussians, with rev-vdW-DF2's vibrations. The atoms condense by their elements' measured enthalpies of sublimation (CRC Handbook, 2000), and a compound forms from its elements in rev-vdW-DF2. It has no spin–orbit coupling, whose lowering of a heavy atom would put deposition further downhill. No rate or simulation uses it. Against the tabulated enthalpies of 12 reductions of gaseous halides and oxides by H₂, the mean absolute error was 0.46 eV (20% of the mean size) in ωB97M-V, 0.55 (23%) in ωB97M(2) and 0.35 (15%) in CCSD(T). So ωB97M-V missed our pass mark (0.5 eV and 15%). On the 26 reactions by which the slabs' methods were checked, the mean absolute error was 0.72 eV (21% of the mean size) in ωB97M-V, 0.85 (25%) in ωB97M(2) and 0.32 (9.4%) in CCSD(T). On the 3 that burn ligands, the mean absolute error was 1.68 eV (2.7% of the mean size) in ωB97M-V, 1.68 (2.7%) in ωB97M(2) and 0.32 (2.1%) in CCSD(T) (on the 1 that gave a value). No scored case had Rh or Ir.", "enthalpy_at_25_°C_eV": {"CCSD(T)": -3.63, "ωB97M-V": -3.88, "ωB97M(2)": -3.44}}}, "doses": [{"dose": "Pt(CH2CHCH2)2", "sum": "Pt(CH2CHCH2)2(g) + 5/6 Si* + 2 H* → 1/6 Pt6Si5(s) + 2 CH3CHCH2(g)", "steps": [{"step": "Pt(CH2CHCH2)2(g) → Pt(CH2CHCH2)2*", "rev-vdW-DF2": [-3.88, 0.0, 3.7, 3.6, 3.6], "r²SCAN+rVV10": [-4.45, 0.0, 3.7, 3.6, 3.6], "optB88-vdW": [-3.94, 0.0, 3.7, 3.6, 3.6], "RPBE": [-2.41, 0.0, 3.7, 3.6, 3.6]}, {"step": "Pt(CH2CHCH2)2* → Pt(CH2CHCH2)* + CH2CHCH2*", "rev-vdW-DF2": [-0.12, 0.56, 7.4, 8.4, 9.1], "r²SCAN+rVV10": [-0.24, 0.57, 7.3, 8.3, 9.0], "optB88-vdW": [0.02, 0.51, 7.9, 8.8, 9.5], "RPBE": [0.0, 0.4, 9.1, 9.9, 10.4], "bonds_at_the_saddle": "Pt–C 3.05 Å", "log10_prefactor": 13.3}, {"step": "Pt(CH2CHCH2)* → Pt* + CH2CHCH2*", "rev-vdW-DF2": [0.33, 0.5, 7.4, 8.3, 8.9], "r²SCAN+rVV10": [0.31, 0.51, 7.2, 8.1, 8.7], "optB88-vdW": [0.36, 0.52, 7.2, 8.1, 8.7], "RPBE": [0.4, 0.54, 6.9, 7.9, 8.5], "bonds_at_the_saddle": "Pt–C 2.71 Å", "log10_prefactor": 12.6}, {"step": "CH2CHCH2* + H* → CH3CHCH2*", "times": "2", "note": "Its lowest proposed path had no saddle. Any further barrier is the height of a pose on that path over the lowest one.", "rev-vdW-DF2": [0.04, 1.15, 1.0, 3.2, 4.7], "r²SCAN+rVV10": [0.19, 1.4, -1.7, 1.0, 2.8], "optB88-vdW": [-0.03, 1.09, 1.6, 3.6, 5.1], "RPBE": [-0.14, 0.97, 2.9, 4.8, 6.1], "log10_prefactor": 13.2}, {"step": "CH3CHCH2* → CH3CHCH2(g)", "times": "2", "rev-vdW-DF2": [1.72, 1.72, 0.3, 3.3, 5.4], "r²SCAN+rVV10": [2.05, 2.05, -3.2, 0.4, 3.0], "optB88-vdW": [1.71, 1.71, 0.4, 3.5, 5.6], "RPBE": [1.1, 1.1, 7.0, 8.9, 10.2], "log10_prefactor": 18.5}, {"step": "Pt* → Pt(s)", "reaction_energy_eV": {"rev-vdW-DF2": -0.51, "r²SCAN+rVV10": -0.51, "optB88-vdW": -0.49, "RPBE": -0.42}}, {"step": "Pt(s) + Si* → PtSi(s)", "reaction_energy_eV": {"rev-vdW-DF2": -1.54, "r²SCAN+rVV10": -1.6, "optB88-vdW": -1.52, "RPBE": -1.53}}, {"step": "6 PtSi(s) → Pt6Si5(s) + Si*", "times": "1/6", "reaction_energy_eV": {"rev-vdW-DF2": 0.8, "r²SCAN+rVV10": 0.7, "optB88-vdW": 0.73, "RPBE": 0.7}}]}, {"dose": "Si3H8", "sum": "1/6 Pt6Si5(s) + 1/3 Si3H8(g) → PtSi(s) + 1/3 H2(g) + 5/6 Si* + 2 H*", "steps": [{"step": "Si3H8(g) → Si3H8*", "times": "1/3", "rev-vdW-DF2": [-0.48, 0.0, 4.9, 4.9, 4.8], "r²SCAN+rVV10": [-0.51, 0.0, 4.9, 4.9, 4.8], "optB88-vdW": [-0.59, 0.0, 4.9, 4.9, 4.8], "RPBE": [0.3, 0.3, -2.2, -1.4, -0.8]}, {"step": "Si3H8* → SiH3SiHSiH3* + H*", "times": "1/3", "rev-vdW-DF2": [-1.47, 0.15, 11.3, 11.4, 11.5], "r²SCAN+rVV10": [-1.77, 0.09, 12.0, 12.0, 12.0], "optB88-vdW": [-1.42, 0.21, 10.6, 10.9, 11.1], "RPBE": [-1.44, 0.19, 10.9, 11.1, 11.3], "bonds_at_the_saddle": "Si–H 1.73 Å", "log10_prefactor": 12.8}, {"step": "SiH3SiHSiH3* → SiH3SiH* + SiH3*", "times": "1/3", "rev-vdW-DF2": [-0.45, 0.68, 5.0, 6.2, 7.1], "r²SCAN+rVV10": [-0.47, 0.74, 4.3, 5.7, 6.6], "optB88-vdW": [-0.36, 0.77, 4.0, 5.4, 6.4], "RPBE": [-0.23, 0.98, 1.8, 3.6, 4.9], "bonds_at_the_saddle": "Si–Si 3.04 Å", "log10_prefactor": 12.2}, {"step": "SiH3SiH* → SiH3* + SiH*", "times": "1/3", "rev-vdW-DF2": [-0.47, 0.46, 8.1, 8.9, 9.4], "r²SCAN+rVV10": [-0.57, 0.38, 8.9, 9.6, 10.0], "optB88-vdW": [-0.45, 0.5, 7.7, 8.5, 9.1], "RPBE": [-0.52, 0.35, 9.2, 9.8, 10.2], "bonds_at_the_saddle": "Si–Si 2.65 Å", "log10_prefactor": 12.9}, {"step": "SiH3* → SiH2* + H*", "times": "2/3", "rev-vdW-DF2": [-0.28, 0.72, 4.3, 5.6, 6.5], "r²SCAN+rVV10": [-0.41, 0.74, 4.1, 5.4, 6.3], "optB88-vdW": [-0.21, 0.81, 3.4, 4.8, 5.8], "RPBE": [-0.11, 0.95, 1.8, 3.5, 4.7], "bonds_at_the_saddle": "Si–H 1.77 Å", "log10_prefactor": 11.9}, {"step": "SiH2* → SiH* + H*", "times": "2/3", "rev-vdW-DF2": [-0.39, 0.61, 7.3, 8.3, 9.0], "r²SCAN+rVV10": [-0.42, 0.65, 6.9, 8.0, 8.7], "optB88-vdW": [-0.35, 0.68, 6.6, 7.7, 8.5], "RPBE": [-0.4, 0.62, 7.3, 8.3, 9.0], "bonds_at_the_saddle": "Si–H 1.89 Å", "log10_prefactor": 13.7}, {"step": "SiH* → Si* + H*", "rev-vdW-DF2": [-0.32, 0.44, 9.1, 9.8, 10.3], "r²SCAN+rVV10": [-0.53, 0.49, 8.6, 9.4, 9.9], "optB88-vdW": [-0.29, 0.46, 8.8, 9.6, 10.1], "RPBE": [-0.44, 0.46, 8.8, 9.6, 10.1], "bonds_at_the_saddle": "Si–H 1.93 Å", "log10_prefactor": 13.6}, {"step": "Pt6Si5(s) + Si* → 6 PtSi(s)", "times": "1/6", "reaction_energy_eV": {"rev-vdW-DF2": -0.8, "r²SCAN+rVV10": -0.7, "optB88-vdW": -0.73, "RPBE": -0.7}}, {"step": "2 H* → H2*", "times": "1/3", "rev-vdW-DF2": [1.23, 1.66, -3.5, -0.6, 1.4], "r²SCAN+rVV10": [1.59, 1.9, -6.1, -2.7, -0.3], "optB88-vdW": [1.2, 1.7, -4.0, -1.0, 1.1], "RPBE": [1.2, 1.7, -3.9, -0.9, 1.2], "bonds_at_the_saddle": "H–H 0.98 Å", "log10_prefactor": 14.0}, {"step": "H2* → H2(g)", "times": "1/3", "rev-vdW-DF2": [0.05, 0.05, 11.8, 11.7, 11.6], "r²SCAN+rVV10": [0.05, 0.05, 11.8, 11.8, 11.7], "optB88-vdW": [0.07, 0.07, 11.6, 11.5, 11.5], "RPBE": [-0.01, 0.0, 12.4, 12.3, 12.1], "log10_prefactor": 12.2}]}]}, "competing_reactions": {"fastest_steps_of_each_reactant_and_ligand": {"Pt(CH2CHCH2)2*": [{"step": "Pt(CH2CHCH2)2* → Pt(CH2CHCH2)* + CH2CHCH2*", "values": "as above"}, {"step": "Pt(CH2CHCH2)2* → Pt(CH2CHCH2)(CH2CHCH)* + H*", "rev-vdW-DF2": [-0.28, 0.97, 3.6, 5.2, 6.3], "r²SCAN+rVV10": [-0.48, 1.0, 3.3, 4.9, 6.0], "optB88-vdW": [-0.22, 1.03, 3.0, 4.6, 5.8], "RPBE": [-0.2, 0.95, 3.9, 5.4, 6.4], "bonds_at_the_saddle": "C–H 1.72 Å", "log10_prefactor": 13.7}, {"step": "Pt(CH2CHCH2)2* + H* → Pt(CH2CHCH2)* + CH3CHCH2*", "note": "Its top is the highest of several saddles.", "rev-vdW-DF2": [-0.08, -6.2, -2.9, -0.6], "r²SCAN+rVV10": [-0.05, 2.05, -8.1, -4.5, -1.9], "optB88-vdW": [-0.01, 1.9, -6.5, -3.1, -0.8], "RPBE": [-0.14, 1.94, -6.9, -3.5, -1.0], "bonds_at_the_saddle": "Pt–C 2.31 Å, C–H 1.50 Å", "log10_prefactor": 13.6}, {"step": "Pt(CH2CHCH2)2* → Pt(CH2CHCH2)2(g)", "rev-vdW-DF2": [3.88, 3.88, -22.7, -15.7, -10.8], "r²SCAN+rVV10": [4.45, 4.45, -28.8, -20.7, -15.0], "optB88-vdW": [3.94, 3.94, -23.3, -16.2, -11.2], "RPBE": [2.41, 2.41, -7.1, -2.8, 0.2], "log10_prefactor": 18.4}], "Si3H8*": [{"step": "Si3H8* → Si3H8(g)", "rev-vdW-DF2": [0.48, 0.48, 11.8, 12.5, 13.0], "r²SCAN+rVV10": [0.51, 0.51, 11.5, 12.3, 12.8], "optB88-vdW": [0.59, 0.59, 10.7, 11.6, 12.2], "RPBE": [-0.3, 0.0, 13.0, 13.1, 13.1], "log10_prefactor": 16.8}, {"step": "Si3H8* → SiH3SiHSiH3* + H*", "values": "as above"}, {"step": "Si3H8* → SiH3SiH2SiH2* + H*", "rev-vdW-DF2": [-1.37, 0.29, 9.2, 9.6, 9.9], "r²SCAN+rVV10": [-1.68, 0.18, 10.3, 10.5, 10.7], "optB88-vdW": [-1.32, 0.37, 8.2, 8.9, 9.3], "RPBE": [-1.36, 0.42, 7.7, 8.4, 8.9], "bonds_at_the_saddle": "Si–H 1.73 Å", "log10_prefactor": 12.1}], "CH2CHCH2*": [{"step": "CH2CHCH2* → CH2CHCH* + H*", "rev-vdW-DF2": [-0.36, 1.1, 3.0, 4.8, 6.1], "r²SCAN+rVV10": [-0.49, 1.17, 2.3, 4.2, 5.6], "optB88-vdW": [-0.44, 1.1, 3.1, 4.9, 6.1], "RPBE": [-0.53, 1.05, 3.6, 5.3, 6.5], "bonds_at_the_saddle": "C–H 1.41 Å", "log10_prefactor": 14.5}, {"step": "CH2CHCH2* → CH2CH* + CH2*", "rev-vdW-DF2": [0.85, 2.09, -7.3, -3.5, -0.8], "r²SCAN+rVV10": [0.88, 2.06, -6.9, -3.2, -0.5], "optB88-vdW": [0.74, 1.95, -5.8, -2.3, 0.2], "RPBE": [0.71, 1.87, -4.9, -1.5, 0.9], "bonds_at_the_saddle": "C–C 2.19 Å", "log10_prefactor": 14.9}]}, "the_precursor_alone": {"about": "One dose and purge of the precursor on the clean face at 400 °C, in rev-vdW-DF2's simulation.", "gases_given_off_less_taken_up_per_nm2": {"Pt(CH2CHCH2)2(g)": -4.4, "CH3CHCH2(g)": 2.2, "H2(g)": 1.5, "C2H2(g)": 0.0093, "C2H4(g)": 0.0067}, "left_on_each_nm2": {"CH2CHCH*": 5.1, "SiCH2CHCH2*": 1.6, "Pt*": 0.095}, "one_of_its_routes": "PtSi(s) + Pt(CH2CHCH2)2(g) → Pt2Si(s) + CH3CHCH2(g) + CH2CHCH*", "steps": [{"step": "Pt(CH2CHCH2)2(g) → Pt(CH2CHCH2)2*", "values": "as above"}, {"step": "Pt(CH2CHCH2)2* → Pt(CH2CHCH2)* + CH2CHCH2*", "values": "as above"}, {"step": "Pt(CH2CHCH2)* → Pt* + CH2CHCH2*", "values": "as above"}, {"step": "CH2CHCH2* → CH2CHCH* + H*", "values": "as above"}, {"step": "CH2CHCH2* + H* → CH3CHCH2*", "values": "as above"}, {"step": "CH3CHCH2* → CH3CHCH2(g)", "values": "as above"}, {"step": "Pt* → Pt(s)", "values": "as above"}, {"step": "2 PtSi(s) → Pt2Si(s) + Si*", "reaction_energy_eV": {"rev-vdW-DF2": 0.81, "r²SCAN+rVV10": 0.72, "optB88-vdW": 0.77, "RPBE": 0.7}}, {"step": "Pt(s) + Si* → PtSi(s)", "values": "as above"}]}, "by_thermodynamics": {"about": "Each reactant's most favourable overall reaction by itself or with the film, whatever its rate, among the calculated solids and this network's gases, by rev-vdW-DF2's free energy at 300 °C.", "Pt(CH2CHCH2)2": {"reaction": "PtSi(s) + Pt(CH2CHCH2)2(g) → Pt2Si(s) + 7/2 C(s) + 5/2 CH4(g)", "electronic energy, and free energy at 200, 300 and 400 °C with each gas at 1 bar, in eV": {"rev-vdW-DF2": [-4.88, -5.68, -5.83, -5.97], "r²SCAN+rVV10": [-5.2, -5.99, -6.15, -6.29], "optB88-vdW": [-4.94, -5.74, -5.89, -6.04], "RPBE": [-4.13, -4.93, -5.08, -5.23]}, "agreement": "The functionals agree on the sign at 300 °C, where they differ by up to 1.07 eV, or 19% of its mean size."}, "Si3H8": {"reaction": "Si3H8(g) → 3 Si(s) + 4 H2(g)", "electronic energy, and free energy at 200, 300 and 400 °C with each gas at 1 bar, in eV": {"rev-vdW-DF2": [-0.87, -2.29, -2.55, -2.82], "r²SCAN+rVV10": [-0.72, -2.15, -2.41, -2.68], "optB88-vdW": [-0.78, -2.2, -2.47, -2.74], "RPBE": [-0.21, -1.63, -1.89, -2.16]}, "agreement": "The functionals agree on the sign at 300 °C, where they differ by up to 0.66 eV, or 28% of its mean size."}}, "decomposition_in_the_gas": {"method": "Single points in Gaussian bases in our DFT code, on PBE0-D3(BJ) structures, for the single steps that a search with the learned potential OrbMol-v2 found likeliest. Saddles have transition-state theory's rates, and bonds that break without one a ceiling, from rejoining at every collision. The rates are for 10 Pa of the vapour in 100 Pa of N2, and are forward ones alone, so less is lost where the products rejoin. Surfaces, chains and routes of several steps aren't counted, and can be far faster. Against 5 measured rates of silanes' and aluminium alkyls' eliminations at high pressure, the rates were off by a mean factor of 18.1 in ωB97M-V, 19.8 in PBE0-D3(BJ) and 86.0 in r²SCAN-D4. As free-energy barriers, in ωB97M-V, 8 differences between them of over 0.2 eV (0.68 on average) were 29% off, and 100% had the right sign. So ωB97M-V missed our pass mark (tenfold, with differences under 50% off and 85% right in sign). No transition metal's rate was checked, nor the slowing at low pressure. These rates aren't in the simulation.", "Pt(CH2CHCH2)2": {"fastest_at_400_°C": "Pt(CH2CHCH2)2 → PtH(CH2CHCH2) + CH2CCH2", "log10 of a ceiling on the calculated channels' forward rate per second at 200, 300 and 400 °C": {"ωB97M-V": [-9.5, -4.4, -0.8], "PBE0-D3(BJ)": [-10.9, -5.5, -1.8], "r²SCAN-D4": [-9.6, -4.4, -0.8], "ωB97M(2)": [-11.7, -6.2, -2.3], "CCSD(T)": [-9.8, -4.7, -1.0]}}, "Si3H8": {"fastest_at_400_°C": "Si3H8 → SiH3SiH + SiH4", "log10 of a ceiling on the calculated channels' forward rate per second at 200, 300 and 400 °C": {"ωB97M-V": [-6.4, -2.3, 0.6], "PBE0-D3(BJ)": [-8.8, -4.2, -1.2], "r²SCAN-D4": [-8.9, -4.2, -1.1], "ωB97M(2)": [-6.9, -2.7, 0.2], "CCSD(T)": [-7.0, -2.7, 0.2]}}}}, "simulated_growth": {"about": "Simulated every 25 °C. Growth is the metal's atoms a nm² in the last cycle, and counts from 0.15. It's unlimited, as in chemical vapour deposition, if it's over 30 or if a dose of the precursor by itself still deposits over a quarter as much after 200 to 1,900 s of it, on the shared steps, which lack any traps or routes that this cycle's add. That deposit may then still be changing, by tenfold or more. What one reactant deposits otherwise is named at about that share, and etching is a net loss of the metal. Such rates assume an endless supply of gas. Self-limited growth needn't be saturated, since the cycle may clear the residues that stop a reactant by itself. A window is where growth is self-limited, the metal's share of the deposit is within 9 at.% of the film's, the precursor doesn't go on depositing with its residues, and no foreign solid is named. One is named only if it's favoured at the end of every dose (in unlimited growth, of the precursor's), among the elements and the incomplete set of compounds, nearly all binary, that were calculated. The face also has to hold over one atom a nm² of each of its foreign elements, even if only in whole ligands, so a solid may be favoured within a window too. Of several, the one that gains most for each of its atoms is named, though another may be more stable. Where the cycles swing, and no solid passes that test in all of them, one that passes it in over half of them is named. All four functionals put every checked deposition from a halide, a carbonyl or RuO4 too far uphill, by about half of its enthalpy's mean size, so a lack of growth, or etching, may be false even where they agree.", "doubt": "At 75 °C in rev-vdW-DF2; 75 to 100 °C in optB88-vdW the deposit's ratio of Si to Pt is over an eighth off 1, so some or all of it is another silicide or the metal, though it counts as PtSi. Any metal from the precursor by itself grows at this compound face's rates, though it would soon cover the face, so such growth may be false. The precursor's carbon has no sink in the model's main runs, so any that stays shuts the face, and limits the growth by assumption. A lack of deposition by the precursor alone, or a window's upper end, is therefore no sign that it's stable. In the other limit, if its carbon can also become graphite with no barrier, which may be too easy, the precursor alone first goes on depositing at 450 °C in rev-vdW-DF2. Only bare C atoms and chains become graphite, so any other fragments can jam the face, and delay that by over 100 K. Near or below the simulated amounts of Si*, DFT's layers rebuild the face or react, so their saturation is unsure, and a real face may go on reacting. Whether rev-vdW-DF2 has a window rests on which adsorbates are assumed to crowd each other.", "rev-vdW-DF2": {"outcomes": {"50 °C": "no growth of PtSi", "75 to 150 °C": "self-limited growth", "175 to 200 °C": "no growth of PtSi", "225 to 400 °C": "no growth of PtSi, with solid C favoured", "425 °C": "self-limited growth, with solid C favoured", "450 to 650 °C": "unlimited growth, with solid C favoured"}, "°C": [100, 150, 200, 250, 300, 350, 400], "Pt in a cycle": [1.8, 0.16, 0.014, 0, 0, 0, 0.048], "Si in a cycle": [1.8, 0.16, 0.014, 0, 0, 0, 0.048], "Pt from the precursor alone, with no sink for its carbon": [0, 0, 0, 0, 0, 0, 0.0081], "Pt from the precursor alone, if its residues can form solids, and its carbon graphite, with no barrier": [0, 0, 0, 0, 0, 0, 0.012], "still_changing_in_the_last_cycle": "50 and 225 °C", "earlier_cycles_that_did_grow_where_the_last_doesn't,_if_ten_or_more": {"50 °C": 11}, "C left in broken ligands by its first dose": [19, 20, 21, 22, 20, 20, 20], "at_50_°C_where_the_cycles_give_no_growth": {"left_on_each_nm2": {"H*": 5.1, "CH2CHCH*": 3.0, "SiCH2CHCH2*": 2.3, "Pt(CH2CHCH2)2*": 1.1}, "most_limiting_step": "None was confirmed. Making Pt(CH2CHCH2)* → Pt* + CH2CHCH2* ten times faster both ways raises the growth a few cycles later from 0.00036 to 0.0013, the most of 12 tried that pile up no residue, but that gain fades. Over the last 20 of 200 more cycles the mean growth is 3e-06 with that haste, and 9.1e-06 without. No other step was followed so long."}}, "r²SCAN+rVV10": {"outcomes": {"50 to 250 °C": "no growth of PtSi", "275 to 425 °C": "no growth of PtSi, with solid C favoured", "450 °C": "self-limited growth, with solid C favoured", "475 to 650 °C": "unlimited growth, with solid C favoured"}, "°C": [100, 150, 200, 250, 300, 350, 400], "Pt in a cycle": [0, 0.11, 0, 0, 0, 0, 0.0064], "Si in a cycle": [0, 0.11, 0, 0, 0, 0, 0.0064], "Pt from the precursor alone, with no sink for its carbon": [0, 0, 0, 0, 0, 0, 0], "Pt from the precursor alone, if its residues can form solids, and its carbon graphite, with no barrier": [0, 0, 0, 0, 0, 0, 0], "still_changing_in_the_last_cycle": "125 to 150 °C", "earlier_cycles_that_did_grow_where_the_last_doesn't,_if_ten_or_more": {"150 °C": 73}, "C left in broken ligands by its first dose": [20, 22, 22, 23, 22, 21, 21], "at_400_°C_where_the_cycles_give_no_growth": {"left_on_each_nm2": {"Si*": 14, "CH2CHCH*": 5.1, "SiCH2CHCH2*": 0.43, "H*": 0.06}, "most_limiting_step": "The face is still slowly filling with C, of which the doses remove less than they bring."}}, "optB88-vdW": {"outcomes": {"50 °C": "no growth of PtSi", "75 to 150 °C": "self-limited growth", "175 to 225 °C": "no growth of PtSi", "250 to 425 °C": "no growth of PtSi, with solid C favoured", "450 to 650 °C": "unlimited growth, with solid C favoured"}, "°C": [100, 150, 200, 250, 300, 350, 400], "Pt in a cycle": [2.0, 2.1, 0.0052, 0, 0, 0.017, 0.046], "Si in a cycle": [1.7, 2.1, 0.0052, 0, 0, 0.017, 0.046], "Pt from the precursor alone, with no sink for its carbon": [0, 0, 0, 0, 0, 0, 0], "Pt from the precursor alone, if its residues can form solids, and its carbon graphite, with no barrier": [0, 0, 0, 0, 0, 0, 0], "still_changing_in_the_last_cycle": "50 and 425 °C", "C left in broken ligands by its first dose": [21, 22, 23, 22, 20, 20, 20], "at_50_°C_where_the_cycles_give_no_growth": {"left_on_each_nm2": {"H*": 5.1, "CH2CHCH*": 4.1, "SiHCH2CHCH2*": 2.9, "Pt(CH2CHCH2)2*": 0.55}, "most_limiting_step": "None was confirmed. Making Pt(CH2CHCH2)2* → Pt(CH2CHCH2)2(g) ten times faster both ways raises the growth a few cycles later from 0.025 to 0.042, the most of 9 tried that pile up no residue, but that gain fades. Over the last 20 of 200 more cycles the mean growth is 0.00012 with that haste, and 5.9e-05 without. No other step was followed so long."}}, "RPBE": {"outcomes": {"50 to 225 °C": "no growth of PtSi", "250 to 425 °C": "no growth of PtSi, with solid C favoured", "450 to 475 °C": "self-limited growth, with solid C favoured", "500 to 600 °C": "unlimited growth, with solid C favoured", "625 to 650 °C": "unlimited growth, off the film's composition, with solid C favoured"}, "°C": [100, 150, 200, 250, 300, 350, 400], "Pt in a cycle": [0, 0.0052, 0.0064, 0.026, 0.041, 0.035, 0.04], "Si in a cycle": [0, 0, 0, 0.031, 0.042, 0.035, 0.04], "Pt from the precursor alone, with no sink for its carbon": [0, 0, 0, 0, 0, 0, 0], "Pt from the precursor alone, if its residues can form solids, and its carbon graphite, with no barrier": [0, 0, 0, 0, 0, 0, 0], "still_changing_in_the_last_cycle": "275 to 425 °C", "earlier_cycles_that_did_grow_where_the_last_doesn't,_if_ten_or_more": {"350 °C": 11, "375 °C": 15, "400 °C": 13}, "C left in broken ligands by its first dose": [22, 23, 21, 19, 15, 15, 15], "at_400_°C_where_the_cycles_give_no_growth": {"left_on_each_nm2": {"CH2CHCH*": 5.1, "Si*": 3.0, "SiCH2CHCH2*": 1.9}, "most_limiting_step": "CH2CHCH2* + H* → CH3CHCH2*, in the dose and purge of Si3H8. Its barrier on the bare face is 0.97 eV. Made ten times faster both ways, it raises the growth a few cycles later from 0.038 to 0.12, the most of 18 tried that pile up no residue. Over the last 20 of 200 more cycles the mean growth is 0.27 with that haste, and 0.021 without."}}, "rev-vdW-DF2, if every adsorbate crowds every other": {"50 to 300 °C": "no growth of PtSi", "325 to 500 °C": "no growth of PtSi, with solid C favoured", "525 °C": "self-limited growth, off the film's composition, with solid C favoured", "550 °C": "self-limited growth, with solid C favoured", "575 to 650 °C": "unlimited growth, with solid C favoured"}}, "one_simulated_cycle": {"about": "Cycle 55 of rev-vdW-DF2's simulation at 125 °C, on each nm². Only the largest amounts are given.", "doses": [{"dose": "Pt(CH2CHCH2)2", "gases_given_off_less_taken_up": {"CH3CHCH2(g)": 1.2, "Pt(CH2CHCH2)2(g)": -0.66, "SiH3CH2CHCH2(g)": 0.049, "H2(g)": 0.01}, "left_after_its_purge": {"H*": 5.1, "CH2CHCH*": 5.0, "SiCH2CHCH2*": 2.7, "SiHCH2CHCH2*": 0.42}, "change_in_solids": {"PtSi(s)": -1.8, "Pt6Si5(s)": 0.4, "Pt2Si(s)": 0.027}}, {"dose": "Si3H8", "gases_given_off_less_taken_up": {"Si3H8(g)": -0.24, "H2(g)": 0.23, "CH3CHCH2(g)": 0.023}, "left_after_its_purge": {"H*": 5.1, "CH2CHCH*": 4.9, "SiHCH2CHCH2*": 1.7, "SiCH2CHCH2*": 1.5, "Si*": 0.17}, "change_in_solids": {"PtSi(s)": 2.5, "Pt6Si5(s)": -0.4, "Pt2Si(s)": -0.027}}]}, "simulated_window_up_to_400_°C": {"rev-vdW-DF2": "75 to 150 °C", "r²SCAN+rVV10": "none", "optB88-vdW": "75 to 150 °C", "RPBE": "none", "agreement": "The functionals disagree on whether there is one.", "rev-vdW-DF2, if every adsorbate crowds every other": "none", "what the precursor's own deposition leaves of each window if its carbon can also become graphite with no barrier": {"rev-vdW-DF2": "75 to 150 °C", "optB88-vdW": "75 to 150 °C"}}}